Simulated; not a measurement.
{"formula": "Pd3As2", "space_group": "Ibam", "property": "relaxed structure and formation energy", "method": {"name": "r²SCAN", "program": "dft", "known_error": "On compounds other than oxides and halides in our tests, it missed measured formation enthalpies by 0.06 eV per atom and volumes by 1.6% on average. Its competing phases and elements may have used any of our builds. Put on one zero, their energies agreed within 0.13 meV per atom in nine of ten, but about one magnetic run in fifty ended in another state."}, "notes": ["A learned potential took the relaxation's first steps, and DFT finished it. No distortion of lower symmetry was looked for, except any that an order of spins or orbitals brings, so the crystal may be unstable against one.", "The hull is built from a list of measured and predicted phases of these elements, in the same method. Most of those were relaxed by a learned potential and then loosely by DFT, which in a few left the potential's cell as it was.", "In our tests the cohesive energies of 22 transition metals missed by 0.4 eV per atom on average, and a compound carries its elements' errors in proportion.", "The states at the Fermi level are averaged over about 0.1 eV.", "A label such as Pd1 counts that element's sites, in the structure's order."], "values": {"formation_energy_eV_per_atom": -0.351, "energy_above_hull_meV_per_atom": 17, "cohesive_energy_eV_per_atom": 3.96, "band_gap_eV": 0.0, "states_at_fermi_level_per_eV_per_atom": 0.38, "unenhanced_sommerfeld_coefficient_mJ_per_K2_per_mol_of_atoms": 0.9, "density_g_per_cm3": 9.33, "volume_Å3_per_atom": 16.7, "magnetic_order": "none", "dimensions_of_bonding": 3, "is_polar": false, "nearest_neighbours_Å": {"Pd–As": 2.46}, "neighbours": {"Pd1": "4 As at 2.52 Å and 6 Pd (2 at 2.57 and 4 at 2.92 Å) [PdAs₄ tetrahedron, angles 105 to 118°]", "Pd2": "5 As at 2.46 to 2.80 Å and 5 Pd (1 at 2.84, 2 at 2.92 and 2 at 3.04 Å)", "As": "7 Pd at 2.46 to 2.80 Å"}, "lowest_mixture_of_other_formulas": [{"formula": "Pd7As3", "space_group": "R-3", "share_of_atoms": 0.727, "formation_energy_eV_per_atom": -0.376, "structure_is_by_analogy": true}, {"formula": "PdAs2", "space_group": "Pa-3", "share_of_atoms": 0.273, "formation_energy_eV_per_atom": -0.345, "structure_is_from": "the Materials Project"}], "energy_above_that_mixture_meV_per_atom": 17}, "structure": {"cell": {"a": 6.317, "b": 10.271, "c": 5.147}, "sites": [["Pd", "4a", 0, 0, 0.25], ["Pd", "8j", 0.1283, 0.3867, 0], ["As", "8j", 0.2432, 0.148, 0]], "relaxed_in": "r²SCAN", "before_relaxation": {"source": "a calculated one from the Alexandria database", "space_group": "Ibam", "cell": {"a": 6.353, "b": 10.388, "c": 5.18}, "sites": [["Pd", "4a", 0, 0, 0.25], ["Pd", "8j", 0.1285, 0.3881, 0], ["As", "8j", 0.2424, 0.1501, 0]]}}, "notes_on_the_results": {"notes": ["Through its 4 As, Pd1 shares edges with 6 Pd, and corners with 12 Pd (Pd–As–Pd 114 to 126°). Through its 5 As, Pd2 shares edges with 9 Pd, and corners with 12 Pd (Pd–As–Pd 114 to 180°).", "The formation energy is relative to fcc Pd (ferromagnetic in r²SCAN, unlike the real metal; the moments lower that metal by about 10 meV per Pd atom) and black As (not its usual form).", "Another structure of this formula, one built by analogy with a form of Pt₃Ge₂, in space group Pnma, lies 5 meV per atom below the crystal, which counts as a tie, and its volume is about 2% smaller.", "The relaxed crystal is itself among the listed phases, one from Alexandria.", "No lower state came from starting with parallel spins."]}, "run_times": {"relaxation_and_ground_state": ["The learned potential PET-MAD, first guess at the structure, which DFT may not use (10 atoms): 16 s on 4 vCPUs (AMD EPYC).", "r²SCAN single point, 5 runs (10 atoms): from 12 s (240 k-points, light settings) to 26 s (576 k-points) on 4 vCPUs (AMD EPYC), summing to 82 s.", "r²SCAN relaxation, 2 runs (10 atoms): 12 s (240 k-points, 6 steps) and 14 s (576 k-points, 4 steps) on 16 vCPUs (AMD EPYC).", "r²SCAN single point with band energies (10 atoms, 256 k-points, bands at 210 k-points): 14 s on 16 vCPUs (AMD EPYC).", "Together these used 17 vCPU-minutes."]}}